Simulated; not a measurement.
{"formula": "YbTcO3", "space_group": "R3c", "property": "relaxed structure and formation energy", "method": {"name": "r²SCAN", "program": "dft", "known_error": "On oxides and halides in our tests, it missed measured formation enthalpies by 0.07 eV per atom and volumes by 1% on average. Its competing phases and elements may have used any of our builds. Put on one zero, their energies agreed within 0.13 meV per atom in nine of ten, but about one magnetic run in fifty ended in another state."}, "notes": ["A learned potential took the relaxation's first steps, and DFT finished it. No distortion of lower symmetry was looked for, except any that an order of spins or orbitals brings, so the crystal may be unstable against one.", "The values with spin–orbit coupling rest on a further run, with no atom moved and the spins started along c. All the others leave it out.", "The hull is built from a list of measured and predicted phases of these elements, in the same method. Most of those were relaxed by a learned potential and then loosely by DFT, which in a few left the potential's cell as it was.", "In our tests the cohesive energies of 22 transition metals missed by 0.4 eV per atom on average, and a compound carries its elements' errors in proportion.", "The density takes Tc's mass number as 98.", "The states at the Fermi level are averaged over about 0.1 eV.", "The formation energy is relative to fcc Yb, hcp Tc and O₂ molecules.", "r²SCAN binds trivalent Yb too weakly, by about 0.6 eV for each Yb atom beyond its usual error, and divalent YbCl₂ by 0.4, in our tests against measurement. It also puts Yb's filled 4f levels too high, which narrows the gap of a compound of divalent Yb or closes it.", "Technetium has no stable isotope, so this crystal is radioactive.", "r²SCAN can give a metal moments that are too large, or that the real one lacks, and can choose the wrong order."], "caution": "Some of these results are doubtful; see the notes after them.", "structure": {"cell": {"a": 5.527, "c": 13.623}, "sites": [["Yb", "6a", 0, 0, 0], ["Tc", "6a", 0, 0, 0.2205], ["O", "18b", 0.0685, 0.3457, 0.2967]], "relaxed_in": "r²SCAN", "before_relaxation": {"source": "a calculated one from the Open Quantum Materials Database", "space_group": "R-3c", "cell": {"a": 5.498, "c": 12.917}, "sites": [["Yb", "6a", 0, 0, 0.25], ["Tc", "6b", 0, 0, 0], ["O", "18e", 0.4111, 0, 0.25]]}}, "values": {"formation_energy_eV_per_atom": -2.434, "energy_above_hull_meV_per_atom": 104, "cohesive_energy_eV_per_atom": 5.8, "band_gap_eV": 0.0, "states_at_fermi_level_per_eV_per_atom": 0.33, "unenhanced_sommerfeld_coefficient_mJ_per_K2_per_mol_of_atoms": 0.77, "density_g_per_cm3": 8.82, "volume_Å3_per_atom": 12.02, "magnetic_order": "ferromagnetic", "kind_of_order_is_decided_in_this_method": false, "net_moment_μB_per_formula_unit": 3.0, "formation_energy_with_spin_orbit_eV_per_atom": -2.444, "band_gap_with_spin_orbit_eV": 0.0, "states_at_fermi_level_with_spin_orbit_per_eV_per_atom": 0.43, "dimensions_of_bonding": 3, "is_polar": true, "nearest_neighbours_Å": {"Tc–O": 2.04, "Yb–O": 2.24}, "neighbours": {"Yb": "6 O (3 at 2.24 and 3 at 2.41 Å)", "Tc": "6 O (3 at 2.04 and 3 at 2.05 Å) [TcO₆ octahedron, angles 87 to 96°]", "O": "2 Tc at 2.04 and 2.05 Å and 2 Yb at 2.24 and 2.41 Å"}, "shortest_distances_of_other_pairs_Å": {"Yb–Tc": 3.0, "Yb–Yb": 3.92, "Tc–Tc": 3.92}, "lowest_mixture_of_other_formulas": [{"formula": "Yb2Tc2O7", "space_group": "Fd-3m", "share_of_atoms": 0.825, "formation_energy_eV_per_atom": -2.551, "structure_is_by_analogy": true}, {"formula": "Yb2O3", "space_group": "Ia-3", "share_of_atoms": 0.125, "formation_energy_eV_per_atom": -3.469, "structure_is_from": "the Materials Project"}, {"formula": "Tc", "share_of_atoms": 0.05}], "energy_above_that_mixture_meV_per_atom": 104}, "notes_on_the_results": {"notes": ["The crystal's relaxation began in space group R-3c with 10 atoms in the primitive cell, and didn't keep that symmetry.", "Through its 6 O, Yb shares a face with 1 Tc, edges with 3 Tc, and corners with 6 Yb (Yb–O–Yb 114°) and 3 Tc. Through its 6 O, Tc shares a face with 1 Yb, edges with 3 Yb, and corners with 3 Yb and 6 Tc (Tc–O–Tc 147°).", "Another structure of this formula, one built by analogy with a form of CaTcO₃, in space group Pnma, lies 50 meV per atom below the crystal. That structure has a formation energy of −2.484 eV per atom and 11.6 Å³ per atom, and is listed with 20 atoms in its primitive cell. On its own mesh of k-points, that structure's gap is zero in r²SCAN (a full calculation may find another magnetic order, and a gap that differs by about 1 eV).", "The magnetic order is undecided, since the lowest states are too close to rank with confidence.", "With an open 4f shell on Yb, the crystal may really have a gap: in our tests r²SCAN left none in NaYbS₂, to which HSE06 gave 2.2 eV."]}, "run_times": {"relaxation_and_ground_state": ["The learned potential PET-MAD, first guess at the structure, which DFT may not use (10 atoms): 9 s on 4 vCPUs (Intel Xeon).", "r²SCAN single point, 5 runs (10 atoms): from 7 s (175 k-points, light settings) to 25 s (175 k-points, spin-polarised, light settings) on 4 vCPUs (Intel Xeon), summing to 83 s.", "r²SCAN single point, 13 runs (spin-polarised): from 12 s (20 atoms, 98 k-points, light settings) to 2.0 min (20 atoms, 392 k-points) on 16 vCPUs (Intel Xeon), summing to 8.8 min.", "r²SCAN relaxation (10 atoms, 7×7×7 k-mesh, spin-polarised, 7 steps): 2.9 min on 16 vCPUs (Intel Xeon).", "r²SCAN single point, 8 runs (10 atoms, spin-polarised, light settings): from 33 s (196 k-points) to 2.0 min (175 k-points) on 4 vCPUs (Intel Xeon), summing to 8.7 min.", "r²SCAN single point, 3 runs (spin-polarised): from 47 s (10 atoms, 9×9×9 k-mesh) to 4.7 min (20 atoms, 108 k-points, light settings) on 16 vCPUs (Intel Xeon), summing to 7.0 min.", "r²SCAN relaxation, 6 runs (spin-polarised): from 39 s (20 atoms, 168 k-points, 4 steps) to 1.9 min (20 atoms, 168 k-points, 10 steps) on 16 vCPUs (Intel Xeon), summing to 7.5 min.", "r²SCAN single point with band energies, 2 runs (10 atoms, 9×9×9 k-mesh, spin-polarised): 46 s (bands at 31 k-points) and 91 s (bands at 476 k-points) on 16 vCPUs (Intel Xeon).", "r²SCAN single point with density of states (10 atoms, 162 k-points, 1,296-point k-mesh for the density of states, spin-polarised): 53 s on 16 vCPUs (Intel Xeon).", "r²SCAN+SOC single point with density of states (10 atoms, 162 k-points, 1,296-point k-mesh for the density of states): 2.7 min on 16 vCPUs (Intel Xeon).", "Together these used 9.2 vCPU-hours."]}}